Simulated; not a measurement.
{"formula": "Bi6Ti3TeO18", "space_group": "P1", "property": "point defect", "of": {"defect": "Ti on Te's site"}, "method": {"name": "HSE06 supercell at one k-point, with the atoms held where r²SCAN left them after a search in PBEsol, and corrected for its size", "program": "VASP 6.6.1, with our DFT code for the band gap and the permittivities, and pydefect 0.10.1 for the correction"}, "notes": ["Charges from +4 to −2 were calculated, in a supercell of 112 atoms whose images lie 10.8 Å apart. There, at one mean-value k-point, away from Γ, VASP relaxed 22 defect structures with PBEsol, and then, with r²SCAN, the best at each charge that the defect held. A relaxation stops, often at its first step in the second functional, once it is predicted to gain under 4 meV more in the first or 8 meV in the second, and that gain is counted. One that runs out of steps may have up to 50 meV left. The size correction (after Kumagai and Oba) uses a static permittivity of 50 to 73 by axis.", "Where Ti has a partly filled d or f shell, its levels are less sure, since its structures and spins come from semilocal functionals, and a hybrid too can misplace such a shell.", "This Ti has no valence electron left to give once the defect's charge is −2, so at 0 and +4 the further holes are on the host's atoms. Only the nearest neighbours are listed, so longer bonds may be left out.", "In such a compound of Bi and Ti, HSE06's gap may be too wide as well as too narrow, and the levels' depths err with it."], "caution": "Some of these results are doubtful; see the notes after them.", "values": {"host_band_gap_eV": 3.75, "stable_charges": null, "transition_levels": [{"charges": "+3/+1", "above_valence_band_eV": null, "below_conduction_band_eV": null}, {"charges": "+1/0", "above_valence_band_eV": null, "below_conduction_band_eV": null}, {"charges": "0/-2", "above_valence_band_eV": null, "below_conduction_band_eV": null}]}, "structure": {"cell": {"a": 5.355, "b": 5.39, "c": 13.001, "alpha": 90.06, "beta": 101.88, "gamma": 90.17}, "sites": [["Bi", "1a", 0, 0, 0], ["Bi", "1a", 0.069, 0.4882, 0.2043], ["Bi", "1a", 0.2771, 0.4822, 0.6084], ["Bi", "1a", 0.4698, 0.5054, 0.0008], ["Bi", "1a", 0.6044, -0.0001, 0.2019], ["Bi", "1a", 0.7654, 0.0079, 0.6141], ["Ti", "1a", 0.1909, 0.0474, 0.4177], ["Ti", "1a", 0.3586, 0.0377, 0.7761], ["Ti", "1a", 0.8703, 0.5439, 0.7802], ["Te", "1a", 0.6909, 0.5577, 0.4242], ["O", "1a", 0.0495, 0.0741, 0.2794], ["O", "1a", 0.0679, 0.281, 0.7287], ["O", "1a", 0.1135, 0.7778, 0.7322], ["O", "1a", 0.2752, 0.2644, 0.098], ["O", "1a", 0.287, 0.7645, 0.0971], ["O", "1a", 0.3372, 0.0809, 0.5824], ["O", "1a", 0.3895, 0.3635, 0.4119], ["O", "1a", 0.3886, 0.0427, 0.9122], ["O", "1a", 0.4837, 0.8557, 0.4077], ["O", "1a", 0.5686, 0.3401, 0.7514], ["O", "1a", 0.6441, 0.84, 0.7543], ["O", "1a", 0.6802, 0.5479, 0.2782], ["O", "1a", 0.6973, 0.5858, 0.5755], ["O", "1a", 0.7744, 0.2676, 0.0978], ["O", "1a", 0.7858, 0.7655, 0.0991], ["O", "1a", 0.9228, 0.287, 0.4628], ["O", "1a", 0.9734, 0.5407, 0.9157], ["O", "1a", 0.9861, 0.7785, 0.452]], "relaxed_in": "r²SCAN", "starting_structure": "a guess, made by putting other elements into another crystal's structure, and relaxing or resizing it with learned potentials"}, "ground_state": {"method": "r²SCAN", "program": "our DFT code", "energy_above_hull_meV_per_atom": 0, "magnetic_order": "none"}, "notes_on_the_results": {"notes": ["VASP then ran HSE06 on six of the defect's structures and on the perfect cell, with the atoms held. Those are the states that were stable in r²SCAN or might become so, with any other spin that lay lowest in PBEsol but that neither of the two could hold, and the hybrid hasn't tested any other charge. The valence-band top is the perfect cell's highest level, moved by r²SCAN's step from its k-point to the true top, and the gap of 3.7 eV is HSE06's by our DFT code. These values leave out spin–orbit coupling, which narrows the ground state's gap by 0.03 eV.", "A charge of +4 isn't counted, since its last carriers may belong to the host, and stay near the defect only in so small a cell. But it may be a real state of the defect.", "As the Fermi level rises through the gap, the defect's charge seems to go from +4 to +3, then +1, then 0, then −2. (+4/+3) isn't settled, and came out 0.44 eV above the valence-band top and 3.31 eV below the conduction-band bottom. (+3/+1) isn't settled, and came out 0.65 eV above the valence-band top and 3.10 eV below the conduction-band bottom. It takes more than one electron at once (negative U), and there the charge +2 lies 0.14 eV higher. (+1/0) isn't settled, and came out 0.71 eV above the valence-band top and 3.04 eV below the conduction-band bottom. (0/−2) isn't settled: at a charge of −1, the search for a trapped hole found only one that has at most a quarter of its orbital on any one atom, and whose depth this method can't give. Such a carrier can still be a small polaron that one atom shares with its neighbours. By r²SCAN or r²SCAN+rVV10, with the self-interaction taken out, most that we examined had over two thirds of their orbital on seven atoms. Whatever that state's energy, the charges 0 and −2 cross 0.88 eV above the valence-band top and 2.87 eV below the conduction-band bottom. The charge of 0 may not be stable at all, since the state at a charge of −1 may lie lower.", "Counting from the valence-band top, the study from r²SCAN's energies, in the same gap, has (+3/+1) at 0.74 eV; (+1/−2) unsettled at 0.78 eV. Not all of that study's levels are settled.", "At a charge of −2, it has 6 O at 1.83 to 2.21 Å, where Te had 6 O at 1.89 to 1.97 Å. At a charge of 0, it has 6 O at 1.86 to 2.01 Å, where Te had 6 O at 1.89 to 1.97 Å, and one O atom has moved 1.3 Å off its site, and two O have formed a bond of 1.48 Å. At a charge of +1, with one unpaired electron and 73% of the atoms' spin on two O, it has 6 O at 1.83 to 2.10 Å, where Te had 6 O at 1.89 to 1.97 Å, and lies 0.3 Å off the site, and one O atom has moved 1.4 Å off its site, and two O have formed a bond of 1.40 Å. At a charge of +3, with one unpaired electron and 74% of the atoms' spin on two O, it has 6 O at 1.82 to 2.13 Å, where Te had 6 O at 1.89 to 1.97 Å, and lies 0.3 Å off the site, and one O atom has moved 1.3 Å off its site, and two O have formed a bond of 1.40 Å. At a charge of +4, it has 6 O at 1.84 to 2.20 Å, where Te had 6 O at 1.89 to 1.97 Å, and lies 0.3 Å off the site, and one O atom has moved 1.3 Å off its site, and two O have formed a bond of 1.42 Å.", "At a charge of +1, HSE06 leaves a force of 2.3 eV/Å, net of any in the perfect cell, on an atom, so that state might gain up to some tenths of an eV by relaxing.", "The remaining notes are on the crystal's structure and ground state.", "Without spin–orbit coupling, a wide gap in r²SCAN of an oxide of Bi is typically within about 10% of the measured edge of absorption."], "on_the_method": {"known_error": "This sort of defect wasn't checked systematically, but donors' levels deeper than 0.1 eV were 0.3 eV from measured ones on average, and anion vacancies' 0.5 eV."}}, "run_times": {"this_property": ["Our DFT code, r²SCAN single point (28 atoms, 30 k-points): 14 s on 16 vCPUs (AMD EPYC).", "Our DFT code, HSE06 single point with band energies (28 atoms, 30 k-points, bands at 5 k-points): 8.2 min on 16 vCPUs (AMD EPYC).", "Our DFT code, r²SCAN single point with band energies (28 atoms, 60 k-points, bands at 4 k-points): 24 s on 16 vCPUs (AMD EPYC).", "Our DFT code, r²SCAN DFPT Γ-point phonons, permittivity and Born charges with their ground state (28 atoms, 40 k-points, further k-points of its own for the field's response): 3.9 min on 16 vCPUs (AMD EPYC).", "Our DFT code, r²SCAN DFPT Γ-point phonons with their ground state (28 atoms, 168 k-points): 23 min on 16 vCPUs (AMD EPYC).", "pydefect, finite-size charge corrections, 39 runs: 2 to 6 s each on 4 vCPUs, summing to 1.9 min.", "Its runs, timed or not, include those on the perfect crystal, and the semilocal search for the defect's structures."]}}